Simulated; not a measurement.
{"formula": "BaNiSn3", "space_group": "I4mm", "property": "surface energy and work function", "of": {"face": "(1 0 1)", "terminations": ["Sn, with Ni at 0.40 Å beneath it as cut", "Ba, with Sn at 1.10 Å and Sn at 1.88 Å beneath it as cut"]}, "method": {"name": "r²SCAN on a slab", "program": "dft", "known_error": "In our r²SCAN tests, work functions were 0.2 eV too low on average and up to 0.7 (37 faces of 16 crystals), and five elements' mean surface energies within 21% of measurement; compounds' are untested."}, "notes": ["The slab has no spin, so any moment that Ni would take up at the face is left out.", "The surface stress is rough: in our test on one face of a metal, it went from 0.8 to 1.9 N/m with the mesh and the thickness.", "The cut breaks 20.7 Ba–Sn (3.51 to 3.67 Å), 10.4 Ba–Ni (3.75 to 3.83 Å), 3.5 Ni–Sn (2.61 Å) and 3.5 Sn–Sn (3.10 Å) bonds per nm², for the two new faces together.", "The slab's two sides differ, so its energy and stress are their means, and any pair of numbers is in the order of the terminations.", "The slab is bare and stoichiometric. A learned potential (PET-OMat) chose its cut and starting positions, from which r²SCAN relaxed it, with its middle held. A reconstruction may have been missed, and no other thickness was tried.", "The values leave out spin–orbit coupling."], "values": {"mean_surface_energy_J_per_m2": 0.8, "work_function_eV": [4.55, 1.91], "mean_tensile_surface_stress_averaged_over_directions_N_per_m": 1.2, "outer_atoms_move_out_from_slab_middle_A": [{"Sn": -0.1}, {"Ba": -0.21}]}, "structure": {"cell": {"a": 4.833, "c": 10.971}, "sites": [["Ba", "2a", 0, 0, 0], ["Ni", "2a", 0, 0, 0.3417], ["Sn", "2a", 0, 0, 0.5739], ["Sn", "4b", 0, 0.5, 0.2512]], "relaxed_in": "r²SCAN", "starting_structure": "a calculated one from the Materials Project", "slab": {"atoms": 20, "thickness_A": 17.7, "surface_cell": {"a": 4.83, "b": 6.46, "gamma": 112.0}}}, "ground_state": {"method": "r²SCAN", "program": "dft", "energy_above_hull_meV_per_atom": 10, "magnetic_order": "none"}, "notes_on_the_results": {"notes": ["Another cut of this face gives 0.72 J/m², as the mean of its two sides."]}, "run_times": {"this_property": ["The learned potential PET-OMat, first guess at the structure, which DFT may not use (5 atoms): 9 s on 4 vCPUs (AMD EPYC).", "The learned potential PET-OMat, screening and relaxations of candidate slabs, 4 runs (at most 112 atoms): from 19 s (1 face) to 2.8 min (12 faces) on 16 vCPUs, summing to 4.4 min.", "r²SCAN relaxation in a fixed cell, 5 runs (cell with vacuum): from 16 s (15 atoms, 64 k-points, 5 steps) to 2.2 min (40 atoms, 24 k-points, 5 steps) on 16 vCPUs (AMD EPYC), summing to 5.4 min.", "r²SCAN single point, 8 runs: from 20 s (15 atoms, 144 k-points, cell with vacuum) to 2.3 min (40 atoms, 54 k-points, cell with vacuum) on 16 vCPUs (AMD EPYC), summing to 7.6 min.", "r²SCAN single point, 2 runs (5 atoms): 32 s (12×12×12 k-mesh) and 99 s (2,160 k-points) on 4 vCPUs (AMD EPYC).", "Together these used 4.8 vCPU-hours.", "These runs were for 5 cuts of its faces together."]}}